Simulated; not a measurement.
{"formula": "Ba8Pd2PtAu", "space_group": "P2/m", "property": "relaxed structure and formation energy", "method": {"name": "r²SCAN", "program": "our DFT code", "known_error": "On alloys and other crystals with few anions or none in our tests, it missed measured formation enthalpies by 0.05 eV per atom and volumes by 1.5% on average. Its competing phases and elements may have used any of our builds. Put on one zero, their energies agreed within 0.13 meV per atom in nine of ten, but about one magnetic run in fifty ended in another state."}, "notes": ["A learned potential took the relaxation's first steps, and DFT finished it. No distortion of lower symmetry was looked for, except any that an order of spins or orbitals brings, so the crystal may be unstable against one.", "The values with spin–orbit coupling rest on a further run, with no atom moved. All the others leave it out. In our tests on six compounds, our DFT code and VASP differed by 0.01 eV per atom on average in the coupling's effect on the formation energy.", "The hull is built from a list of measured and predicted phases of these elements, in the same method. Most of those were relaxed by a learned potential and then loosely by DFT, which in a few left the potential's cell as it was.", "In our tests the cohesive energies of 22 transition metals missed by 0.4 eV per atom on average, and a compound carries its elements' errors in proportion.", "The states at the Fermi level are averaged over about 0.1 eV.", "A label such as Ba1 counts that element's sites, in the structure's order.", "The formation energy is relative to bcc Ba, fcc Pd (ferromagnetic in r²SCAN, unlike the real metal; the moments lower that metal by about 10 meV per Pd atom), fcc Pt and fcc Au.", "Our list of phases has no other structure of this formula, so none was compared."], "structure": {"cell": {"a": 7.577, "b": 9.439, "c": 7.655, "beta": 90.15}, "sites": [["Ba", "2m", 0.216, 0, 0.8069], ["Ba", "2n", 0.2058, 0.5, 0.8175], ["Ba", "4o", 0.286, 0.2409, 0.3098], ["Pd", "2i", 0, 0.2474, 0], ["Pt", "1g", 0.5, 0, 0.5], ["Au", "1h", 0.5, 0.5, 0.5]], "relaxed_in": "r²SCAN", "before_relaxation": {"source": "a calculated one from the Alexandria database", "space_group": "P2/m", "cell": {"a": 7.552, "b": 9.49, "c": 7.758, "beta": 90.11}, "sites": [["Ba", "2m", 0.2296, 0, 0.8192], ["Ba", "2n", 0.2194, 0.5, 0.8291], ["Ba", "4o", 0.272, 0.241, 0.3223], ["Pd", "2i", 0, 0.2471, 0], ["Pt", "1g", 0.5, 0, 0.5], ["Au", "1h", 0.5, 0.5, 0.5]]}}, "values": {"formation_energy_eV_per_atom": -0.552, "energy_above_hull_meV_per_atom": 0, "cohesive_energy_eV_per_atom": 3.35, "band_gap_eV": 0.0, "states_at_fermi_level_per_eV_per_atom": 0.44, "unenhanced_sommerfeld_coefficient_mJ_per_K2_per_mol_of_atoms": 1.04, "density_g_per_cm3": 5.17, "volume_Å3_per_atom": 45.62, "magnetic_order": "none", "formation_energy_with_spin_orbit_eV_per_atom": -0.537, "band_gap_with_spin_orbit_eV": 0.0, "states_at_fermi_level_with_spin_orbit_per_eV_per_atom": 0.46, "dimensions_of_bonding": 3, "is_polar": false, "nearest_neighbours_Å": {"Ba–Pt": 3.15, "Ba–Pd": 3.18, "Ba–Au": 3.27}, "neighbours": {"Ba1": "1 Pt at 3.19 Å and 2 Pd at 3.21 Å", "Ba2": "2 Pd at 3.18 Å and 1 Au at 3.30 Å", "Ba3": "1 Pt at 3.15 Å, 1 Pd at 3.21 Å and 1 Au at 3.27 Å", "Pd": "6 Ba (2 at 3.18 and 4 at 3.21 Å) [octahedron, angles 83 to 95°]", "Pt": "6 Ba (4 at 3.15 and 2 at 3.19 Å) [octahedron]", "Au": "6 Ba (4 at 3.27 and 2 at 3.30 Å) [octahedron, angles 83 to 97°]"}, "lowest_mixture_of_other_formulas": [{"formula": "Ba2Pd", "space_group": "R3m", "share_of_atoms": 0.5, "formation_energy_eV_per_atom": -0.452, "structure_is_from": "OQMD"}, {"formula": "Ba3Pt", "space_group": "R-3", "share_of_atoms": 0.333, "formation_energy_eV_per_atom": -0.579, "structure_is_from": "our own calculations"}, {"formula": "BaAu", "space_group": "Pnma", "share_of_atoms": 0.167, "formation_energy_eV_per_atom": -0.789, "structure_is_from": "the Materials Project"}], "energy_above_that_mixture_meV_per_atom": -1}, "notes_on_the_results": {"notes": ["No lower state came from starting with parallel spins."]}, "run_times": {"relaxation_and_ground_state": ["The learned potential PET-MAD, first guess at the structure, which DFT may not use (12 atoms): 13 s on 4 vCPUs (AMD EPYC).", "Our DFT code, r²SCAN single point, 2 runs (12 atoms): 22 s (72 k-points, light settings) and 41 s (3×3×3 k-mesh, spin-polarised) on 4 vCPUs (AMD EPYC).", "Our DFT code, r²SCAN single point, 2 runs (12 atoms, 72 k-points, spin-polarised, light settings): 16 s each on 16 vCPUs (AMD EPYC).", "Our DFT code, r²SCAN relaxation, 3 runs (12 atoms): from 20 s (160 k-points, 2 steps) to 33 s (72 k-points, 8 steps) on 16 vCPUs (AMD EPYC), summing to 78 s.", "Our DFT code, r²SCAN single point with band energies (12 atoms, 90 k-points, bands at 138 k-points): 24 s on 16 vCPUs (AMD EPYC).", "Our DFT code, r²SCAN single point with density of states (12 atoms, 32 k-points, 256-point k-mesh for the density of states): 19 s on 16 vCPUs (AMD EPYC).", "Our DFT code, r²SCAN+SOC single point with density of states (12 atoms, 32 k-points, 256-point k-mesh for the density of states): 99 s on 16 vCPUs (AMD EPYC).", "Together these used 72 vCPU-minutes."]}}